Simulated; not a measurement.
{"formula": "GaAlAs2", "space_group": "R3m", "property": "relaxed structure and formation energy", "method": {"name": "r²SCAN", "program": "dft", "known_error": "On compounds other than oxides and halides in our tests, it missed measured formation enthalpies by 0.06 eV per atom and volumes by 1.6% on average. Its competing phases and elements may have used one too. Put on one zero, their energies agreed within 0.13 meV per atom in nine of ten, but about one magnetic run in fifty ended in another state."}, "notes": ["A learned potential took the relaxation's first steps, and DFT finished it. No distortion of lower symmetry was looked for, except any that an order of spins or orbitals brings, so the crystal may be unstable against one.", "The hull is built from a list of measured and predicted phases of these elements, in the same method. Most of those were relaxed by a learned potential and then loosely by DFT, which in a few left the potential's cell as it was.", "A label such as As1 counts that element's sites, in the structure's order.", "Our list of phases has no other structure of this formula, so none was compared.", "The relaxed crystal is itself among the listed phases, one from the Materials Project.", "The gap in r²SCAN is typically 20 to 30% too narrow, by our tests."], "structure": {"cell": {"a": 4.012, "c": 19.652}, "sites": [["Ga", "3a", 0, 0, 0], ["Al", "3a", 0, 0, 0.4995], ["As", "3a", 0, 0, 0.125], ["As", "3a", 0, 0, 0.6247]], "relaxed_in": "r²SCAN", "before_relaxation": {"source": "a calculated one from the Materials Project", "space_group": "R3m", "cell": {"a": 4.011, "c": 19.638}, "sites": [["Ga", "3a", 0, 0, 0], ["Al", "3a", 0, 0, 0.4996], ["As", "3a", 0, 0, 0.1251], ["As", "3a", 0, 0, 0.6247]]}}, "values": {"formation_energy_eV_per_atom": -0.537, "energy_above_hull_meV_per_atom": 3, "cohesive_energy_eV_per_atom": 3.58, "band_gap_eV": 1.34, "gap_is_direct": true, "least_direct_gap_eV": 1.34, "density_g_per_cm3": 4.48, "volume_Å3_per_atom": 22.83, "magnetic_order": "none", "dimensions_of_bonding": 3, "is_polar": true, "nearest_neighbours_Å": {"Al–As": 2.45, "Ga–As": 2.46}, "neighbours": {"Ga": "4 As at 2.46 Å [GaAs₄ tetrahedron]", "Al": "4 As (3 at 2.45 and 1 at 2.46 Å) [AlAs₄ tetrahedron]", "As1": "3 Al at 2.45 Å and 1 Ga at 2.46 Å", "As2": "3 Ga at 2.46 Å and 1 Al at 2.46 Å"}, "lowest_mixture_of_other_formulas": [{"formula": "AlAs", "space_group": "F-43m", "share_of_atoms": 0.5, "formation_energy_eV_per_atom": -0.626, "structure_is_from": "the Materials Project"}, {"formula": "GaAs", "space_group": "F-43m", "share_of_atoms": 0.5, "formation_energy_eV_per_atom": -0.454, "structure_is_from": "the Materials Project"}], "energy_above_that_mixture_meV_per_atom": 3}, "notes_on_the_results": {"notes": ["Through its 4 As, Ga shares corners with 6 Ga (Ga–As–Ga 109°) and 6 Al. Through its 4 As, Al shares corners with 6 Ga and 6 Al (Al–As–Al 110°).", "The formation energy is relative to α-Ga, fcc Al and black As (not its usual form).", "No moments survive from a start with parallel spins.", "The band gap is direct, at Γ."]}, "run_times": {"relaxation_and_ground_state": ["The learned potential PET-MAD, first guess at the structure, which DFT may not use (4 atoms): 17 s on 4 vCPUs (Intel Xeon).", "r²SCAN single point, 2 runs (4 atoms): 8 s (500 k-points) and 9 s (108 k-points, spin-polarised) on 4 vCPUs (Intel Xeon).", "r²SCAN relaxation (4 atoms, 108 k-points, 5 steps): 8 s on 4 vCPUs (Intel Xeon).", "r²SCAN single point with band energies, 2 runs (4 atoms, 108 k-points): 4 s (bands at 3 k-points) and 14 s (bands at 68 k-points) on 4 vCPUs (Intel Xeon).", "Together these used 4.0 vCPU-minutes."]}}